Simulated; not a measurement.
{"formula": "Rb2EuF6", "space_group": "P-3m1", "property": "electric field gradients and quadrupole couplings", "method": {"name": "r²SCAN", "program": "dft", "known_error": "In our tests on 74 crystals, none a known magnet or with a U, 83 quadrupole couplings lay typically 10% from the measured ones, but small ones can be far off, and in four salts with nearly degenerate d orbitals Fe's Mössbauer splittings were mostly 1.6 to 3 times too large."}, "notes": ["The gradients are for atoms at rest. Vzz is the tensor's principal value of largest size. A coupling is the size of eQVzz/h, for the isotope's tabulated quadrupole moment Q (Stone, IAEA, INDC(NDS)-0833, 2021).", "Spin–orbit coupling is left out, which can move the gradients at and beside Eu. In our tests it moved some heavy elements' by next to nothing, and Bi's in Bi₂Se₃ by over half.", "The remaining notes are on the crystal's structure and ground state.", "r²SCAN puts Eu's filled 4f levels too high, which narrows the gap of a compound of divalent Eu or closes it, and its volume can be 5% too small. It also binds trivalent Eu too weakly, by about 0.6 eV for each Eu atom beyond its usual error, in our test against measurement.", "Beside the open 4f shell of trivalent Ce, Eu or Yb, the gap in r²SCAN usually opens at the 4f levels, and was 4 to 8 times too narrow in our tests on five oxides.", "r²SCAN can choose the wrong magnetic order, or give one to a crystal that really has none."], "caution": "Some of these results are doubtful; see the notes after them.", "structure": {"cell": {"a": 6.323, "c": 4.665}, "sites": [["Rb", "2d", "1/3", "2/3", 0.2879], ["Eu", "1a", 0, 0, 0], ["F", "6i", 0.167, 0.833, 0.7656]], "relaxed_in": "r²SCAN", "starting_structure": "a calculated one from the Alexandria database"}, "values": {"sites": {"Rb": {"Vzz_1e21_V_per_m2": -3.26, "asymmetry": 0.01, "Vzz_axis": "at 41° to its shortest bond (to F)", "isotope": "87Rb", "quadrupole_coupling_size_MHz": 10.5, "highest_NQR_line_MHz": 5.27}, "Eu": {"Vzz_1e21_V_per_m2": null}, "F": {"Vzz_1e21_V_per_m2": 8.81, "asymmetry": 0.02}}}, "ground_state": {"method": "r²SCAN", "program": "dft", "energy_above_hull_meV_per_atom": 20, "magnetic_order": "ferromagnetic", "kind_of_order_is_decided_in_this_method": false}, "notes_on_the_results": {"notes": ["In 10²¹ V/m², Vzz comes out as +20.2 (asymmetry 0.86) at Eu. That isn't given as a value, since the f shell isn't half full, and this calculation can't be relied on for which of its orbitals are filled.", "The gradients are those of the magnetic state, whose order, uneven filling of the orbitals or slight distortion can give a site a gradient or an asymmetry that the structure's symmetry forbids. Where it makes a site's atoms differ, the largest is given. Vzz runs from +5.60 to +8.81 at F. An NQR line leaves out the hyperfine field of that order, which would split it.", "Where the asymmetry is near 1, Vzz's sign and axis say little.", "The remaining notes are on the crystal's structure and ground state.", "The crystal lies 20 meV per atom above another structure of this formula, one built by analogy with a form of Rb₂TbF₆, in space group C2/c.", "Its Eu has a moment of about 6 μB, which marks it as trivalent, or nearly so. The real trivalent ion has no moment in its ground state, since its orbital moment, which is left out here, cancels its spin. r²SCAN also puts its one empty majority-spin 4f level at or just above the Fermi level, which closes any real gap or makes it far too narrow.", "The magnetic order is undecided, since the lowest states are too close to rank with confidence.", "A distortion to a lower symmetry strains the crystal by up to 1.5% and shifts atoms by up to 0.05 Å, which is averaged out in the structure that is given."]}, "run_times": {"this_property": ["r²SCAN single point with electric field gradients (9 atoms, 240 k-points, spin-polarised): 62 s on 16 vCPUs (Intel Xeon)."]}}